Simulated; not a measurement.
{"formula": "NaGdAs2O7", "space_group": "C2", "property": "magnetic ground state among collinear orders", "method": {"name": "r²SCAN", "program": "dft", "known_error": "On compounds whose moments are Gd's in our tests, it told rightly whether a magnet has a net moment or is an antiferromagnet in 74 of 88, and gave a net moment to 14 of the 68 antiferromagnets. Its competing phases and elements may have used any of our builds. Put on one zero, their energies agreed within 0.13 meV per atom in nine of ten, but about one magnetic run in fifty ended in another state."}, "notes": ["The moments are spins alone, and a site's is that within a sphere whose radius is about 0.4 of its atom's shortest bond.", "The gap in r²SCAN is typically 20 to 30% too narrow, by our tests."], "caution": "Some of these results are doubtful; see the notes after them.", "structure": {"cell": {"a": 7.156, "b": 9.29, "c": 4.999, "beta": 102.15}, "sites": [["Na", "2a", 0, 0, 0], ["Gd", "2a", 0, 0.6157, 0], ["As", "4c", 0.2127, 0.2898, 0.415], ["O", "2b", 0, 0.2292, 0.5], ["O", "4c", 0.1296, 0.8013, 0.2882], ["O", "4c", 0.1831, 0.4464, 0.2504], ["O", "4c", 0.2485, 0.6538, 0.7858]], "relaxed_in": "r²SCAN", "starting_structure": "a calculated one from the Alexandria database"}, "values": {"magnetic_order": "ferromagnetic", "kind_of_order_is_decided_in_this_method": false, "net_moment_μB_per_formula_unit": 7.0, "magnetisation_T": 0.5, "site_moments_μB": {"Gd": 6.85}}, "ground_state": {"method": "r²SCAN", "program": "dft", "energy_above_hull_meV_per_atom": 27}, "notes_on_the_results": {"notes": ["The lowest orders that were compared lie within 1 meV per magnetic atom of each other, so in this method the crystal would order only below about 10 K, if at all, unless other pairs of spins couple more strongly.", "The magnetic order is undecided, since the lowest states are too close to rank with confidence. One of them has opposed spins and no net moment, and the values are for another.", "This is the lowest state found from six collinear starts. With the full k-points, and relaxed only where that promised a gain, the best other state, in which the share of Gd–Gd pairs that are opposed is all at 5.00 Å and none at 5.86 Å, lies within 0.1 meV per Gd of it. The gap depends on the order: in r²SCAN and on the same k-points, another state, with opposed spins and no net moment, has a gap that is 0.07 eV wider."]}}